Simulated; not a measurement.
{"formula": "C20H10Cl6O2", "space_group": "P-1", "property": "relaxed structure and formation energy", "method": {"name": "r²SCAN+rVV10", "program": "dft", "known_error": "On molecular and organic crystals with hydrogen in our tests, none with a Hubbard U, it put 14 formation energies 0.1 eV per atom below their measured enthalpies, and made volumes 5% too small, on average. Its competing phases and elements may have used any of our builds. Put on one zero, their energies agreed within 0.13 meV per atom in nine of ten, but about one magnetic run in fifty ended in another state."}, "notes": ["The hull is built from a list of measured and predicted phases of these elements, in the same method. Most of those were relaxed by a learned potential and then loosely by DFT, which in a few left the potential's cell as it was.", "The formation energy leaves out zero-point energy, which matters with so much hydrogen.", "The cohesive energy is relative to free atoms, and not to free molecules.", "An organic compound can lie far above the hull and still keep, since its bonds change only over high barriers.", "The groups are judged by their atoms' distances, and leave out bonds to metals.", "A label such as C1 counts that element's sites, in the structure's order.", "The formation energy is relative to graphite, H₂ molecules, O₂ molecules and Cl₂ molecules.", "Our list of phases has no other structure of this formula, so none was compared."], "caution": "Some of these results are doubtful; see the notes after them.", "values": {"formation_energy_eV_per_atom": -0.083, "energy_above_hull_meV_per_atom": 305, "cohesive_energy_eV_per_atom": 5.11, "band_gap_eV": 1.72, "gap_is_direct": false, "least_direct_gap_eV": 1.74, "density_g_per_cm3": 1.76, "volume_Å3_per_atom": 12.32, "magnetic_order": "none", "covalent_groups_of_non_metals_per_formula_unit": {"C20H10Cl6O2": 1}, "dimensions_of_bonding": 0, "is_polar": false, "nearest_neighbours_Å": {"C–H": 1.08, "C–O": 1.21, "C–C": 1.36, "C–Cl": 1.69}, "neighbours": {"C1, C2, C4, C5, C11, C12, C13 and C14": "1 H at 1.08 to 1.09 Å and 2 C at 1.39 to 1.40 Å (C–C–C 119 to 121°)", "C3, C6, C8 and C10": "2 C at 1.36 to 1.48 Å (121 to 123° apart) and 1 Cl at 1.69 to 1.74 Å", "C7 and C15": "3 C at 1.39 to 1.52 Å", "C9 and C16": "1 O at 1.21 Å and 2 C at 1.48 to 1.52 Å", "C17": "3 C (2 at 1.52 and 1 at 1.54 Å) and 1 Cl at 1.79 Å", "C18": "4 C at 1.51 to 1.61 Å", "C19": "2 H at 1.09 Å (110° apart) and 2 C at 1.52 and 1.56 Å (C–C–C 89°)", "C20": "3 C (1 at 1.52, 1 at 1.54 and 1 at 1.61 Å) and 1 Cl at 1.77 Å", "H1, H2, H3, H4, H5, H6, H7, H8, H9 and H10": "1 C at 1.08 to 1.09 Å", "O1 and O2": "1 C at 1.21 Å", "Cl1, Cl2, Cl3, Cl4, Cl5 and Cl6": "1 C at 1.69 to 1.79 Å"}, "lowest_mixture_of_other_formulas": [{"formula": "C", "share_of_atoms": 0.526}, {"formula": "(H3O)Cl", "space_group": "R3m", "share_of_atoms": 0.263, "formation_energy_eV_per_atom": -0.969, "structure_is_from": "the Materials Project"}, {"formula": "HCl", "space_group": "Cmc2_1", "share_of_atoms": 0.21, "formation_energy_eV_per_atom": -0.632, "structure_is_from": "the Materials Project"}], "energy_above_that_mixture_meV_per_atom": 305}, "structure": {"cell": {"a": 8.462, "b": 9.524, "c": 12.609, "alpha": 105.23, "beta": 99.07, "gamma": 101.57}, "sites": [["C", "2i", 0.0419, 0.0412, 0.159], ["C", "2i", 0.0244, 0.8017, 0.6782], ["C", "2i", 0.0795, 0.174, 0.2473], ["C", "2i", 0.104, 0.0672, 0.8568], ["C", "2i", 0.1694, 0.9114, 0.6948], ["C", "2i", 0.1834, 0.6689, 0.1987], ["C", "2i", 0.2123, 0.0437, 0.7851], ["C", "2i", 0.2314, 0.8006, 0.2843], ["C", "2i", 0.2791, 0.6342, 0.1105], ["C", "2i", 0.3224, 0.4589, 0.6087], ["C", "2i", 0.3294, 0.3128, 0.5569], ["C", "2i", 0.3351, 0.5105, 0.7239], ["C", "2i", 0.3478, 0.2178, 0.622], ["C", "2i", 0.3552, 0.4145, 0.7881], ["C", "2i", 0.3625, 0.2674, 0.7388], ["C", "2i", 0.3812, 0.92, 0.2961], ["C", "2i", 0.3792, 0.7706, 0.0877], ["C", "2i", 0.3744, 0.16, 0.8089], ["C", "2i", 0.4532, 0.241, 0.9366], ["C", "2i", 0.4626, 0.9029, 0.1954], ["H", "2i", -0.0056, 0.6971, 0.61], ["H", "2i", 0.1241, 0.0242, 0.1019], ["H", "2i", 0.1337, 0.1698, 0.9272], ["H", "2i", 0.2531, 0.8895, 0.6391], ["H", "2i", 0.3222, 0.2736, 0.4672], ["H", "2i", 0.3269, 0.6238, 0.7628], ["H", "2i", 0.3501, 0.1039, 0.5792], ["H", "2i", 0.3604, 0.4561, 0.8774], ["H", "2i", 0.4149, 0.1662, 0.9852], ["H", "2i", 0.4394, 0.3523, 0.9763], ["O", "2i", 0.2694, 0.5072, 0.0546], ["O", "2i", 0.4331, 0.0275, 0.38], ["Cl", "2i", 0.015, 0.532, 0.1878], ["Cl", "2i", 0.1252, 0.8357, 0.3882], ["Cl", "2i", 0.2314, 0.7993, 0.9822], ["Cl", "2i", 0.2577, 0.3115, 0.2627], ["Cl", "2i", 0.2961, 0.5798, 0.5294], ["Cl", "2i", 0.4892, 0.0771, 0.166]], "relaxed_in": "r²SCAN+rVV10", "before_relaxation": {"source": "a measured one from the Crystallography Open Database", "space_group": "P-1", "cell": {"a": 8.671, "b": 9.685, "c": 12.864, "alpha": 105.49, "beta": 97.11, "gamma": 102.68}, "sites": [["C", "2i", 0.0304, 0.0393, 0.1591], ["C", "2i", 0.034, 0.8065, 0.682], ["C", "2i", 0.0684, 0.1687, 0.2462], ["C", "2i", 0.1117, 0.0644, 0.8548], ["C", "2i", 0.1793, 0.9131, 0.6989], ["C", "2i", 0.1835, 0.6661, 0.1987], ["C", "2i", 0.2208, 0.0423, 0.7864], ["C", "2i", 0.2303, 0.7941, 0.2832], ["C", "2i", 0.279, 0.6333, 0.1123], ["C", "2i", 0.3248, 0.4491, 0.6133], ["C", "2i", 0.332, 0.3087, 0.5634], ["C", "2i", 0.3401, 0.5022, 0.7252], ["C", "2i", 0.3523, 0.2165, 0.6274], ["C", "2i", 0.3601, 0.4087, 0.7877], ["C", "2i", 0.3705, 0.2656, 0.7408], ["C", "2i", 0.377, 0.9133, 0.2954], ["C", "2i", 0.3777, 0.7691, 0.089], ["C", "2i", 0.3825, 0.1593, 0.8105], ["C", "2i", 0.4532, 0.2385, 0.9327], ["C", "2i", 0.4596, 0.8992, 0.1963], ["H", "2i", 0.007, 0.7199, 0.6229], ["H", "2i", 0.1005, 0.0232, 0.1107], ["H", "2i", 0.1358, 0.1527, 0.9122], ["H", "2i", 0.2494, 0.8971, 0.6505], ["H", "2i", 0.3234, 0.2747, 0.4876], ["H", "2i", 0.337, 0.5991, 0.7585], ["H", "2i", 0.3537, 0.1193, 0.5932], ["H", "2i", 0.3668, 0.4432, 0.8633], ["H", "2i", 0.4149, 0.1819, 0.9806], ["H", "2i", 0.442, 0.3389, 0.9577], ["O", "2i", 0.2735, 0.5099, 0.0581], ["O", "2i", 0.4246, 0.0161, 0.377], ["Cl", "2i", 0.0181, 0.5287, 0.1882], ["Cl", "2i", 0.1242, 0.8254, 0.3869], ["Cl", "2i", 0.2417, 0.7996, 0.9888], ["Cl", "2i", 0.2475, 0.3022, 0.264], ["Cl", "2i", 0.2986, 0.5682, 0.5364], ["Cl", "2i", 0.4857, 0.0727, 0.1691]]}}, "measured": ["Measured at an unlisted temperature: a = 8.671 Å, b = 9.685 Å, c = 12.864 Å, α = 105.49°, β = 97.11° and γ = 102.68° (Hu et al., Acta Crystallographica E, 2008; COD 2219785). The relaxed volume is 6.0% smaller. In the measured cell, the relaxed fractional coordinates put every atom but H within 0.17 Å of its measured place, and every H within 0.27 Å. A measured place of H is often rough, above all where it was found with X-rays, which hardly see H and put it too near the atom that it is bonded to."], "notes_on_the_results": {"notes": ["DFT reaches this structure both by itself and after a learned potential has taken the relaxation's first steps. No distortion of lower symmetry was looked for, except any that an order of spins or orbitals brings, so the crystal may be unstable against one.", "Its volume ends 6% smaller than in the measured structure from which it began. The calculation leaves out thermal and zero-point expansion.", "The strongest bonds, judged by their lengths, form separate C₂₀H₁₀O₂Cl₆ groups, and the shortest contact between those is H–H at 2.37 Å. Between atoms other than H it is O–O at 3.27 Å.", "No moments survive from a start with parallel spins.", "The band gap is indirect, from the zone-boundary point k = (0.5, −0.5, 0) to the zone-boundary point k = (0, 0.5, −0.5). The least direct gap lies at a point near k = (0.21, −0.29, 0.14). Here k is in the reciprocal axes of the conventional cell.", "In our tests on crystals of molecules, so narrow a gap in r²SCAN+rVV10 was typically 25 to 40% narrower than HSE06's, which may itself be too narrow."]}, "run_times": {"relaxation_and_ground_state": ["The learned potential PET-MAD, first guess at the structure, which DFT may not use (76 atoms): 83 s on 4 vCPUs (AMD EPYC).", "r²SCAN+rVV10 single point, 2 runs (76 atoms, 12 k-points, spin-polarised): 30 to 45 s each on 16 vCPUs (Intel Xeon).", "r²SCAN+rVV10 relaxation, 4 runs (76 atoms): from 17 s (12 k-points, 2 steps) to 60 s (12 k-points, 16 steps) on 16 vCPUs, summing to 2.2 min.", "r²SCAN+rVV10 single point with band energies, 3 runs (76 atoms, 12 k-points): from 25 s (bands at 15 k-points) to 53 s (bands at 44 k-points) on 16 vCPUs, summing to 1.8 min.", "Together these used 89 vCPU-minutes."]}}